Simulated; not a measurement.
{"title": "Ligand's removal by a hydrogen atom, on α-cristobalite SiO₂(101) with 4.9 single silanols per nm²: first Ti(C₅Me₅)(OMe)₃ binds at O–H and loses OMe as MeOH; and in this step an H atom takes the grafted group's OMe, as MeOH", "sort": "ligand's removal by a hydrogen atom", "process": "Steps of this sort occur in a plasma's half-cycle of atomic layer deposition. These molecules and this surface are one of many combinations that were calculated for comparison, and need not be a working process.", "equation": "O–Ti(C₅Me₅)(OMe)₂* + H → O–Ti(C₅Me₅)(OMe)* + MeOH", "notation": "A star marks what is bound to the surface. The atoms before a grafted atom count the surface's hydrogens that its ligands have taken, and it may be bonded to more. C₅Me₅ is pentamethylcyclopentadienyl and OMe is methoxo.", "surface": "α-cristobalite SiO₂(101) with 4.9 single silanols per nm², carrying the product of O–H* + Ti(C₅Me₅)(OMe)₃ → O–Ti(C₅Me₅)(OMe)₂* + MeOH. Its Ti atom is bonded to one O of the face's own", "molecules": ["Ti(C₅Me₅)(OMe)₃, trimethoxo(pentamethylcyclopentadienyl)titanium", "H, hydrogen atom", "MeOH, methanol"], "series": [{"series": "on α-cristobalite SiO₂(101) with 4.9 single silanols per nm²: first a precursor of Ti binds at O–H and loses OMe as MeOH; and in this step an H atom takes the grafted group's OMe, as MeOH", "what_changes": "the rest of the precursor", "here": "Ti(C₅Me₅)(OMe)₃"}], "method": {"slab": "The slab was cut from the bulk crystal, with two sheets of tetrahedra. Its lowest layers are held at the bulk's places, and their cut bonds are capped with H. Its top was annealed with the learned potential PET-MAD-S 1.6, and r²SCAN+rVV10 then chose among several forms. The cell has r²SCAN+rVV10's own lattice constants. For this record DFT relaxed all but the 40 held atoms of the slab's 147 (TiSi₃₂C₁₂H₃₆O₆₆), in a periodic cell of 12.86 by 12.86 Å at 99° (1.63 nm²) that is 27.5 Å high. Any DFT that went into making the slab beforehand, as for its lattice constants, was done in our DFT code, another plane-wave PAW code.", "dft": "Plane-wave PAW DFT in VASP 6.6.1, with a cutoff of 500 eV, the Γ point alone, Gaussian smearing of 0.01 eV and a dipole correction. Each gas is one molecule in a box, at the same cutoff. The PAW datasets are VASP's C_GW_new, H_GW, O_GW_new, Si and Ti_sv_GW, whose projectors are applied in real space on slabs. Structures were converged on r²SCAN+rVV10's own forces, to 0.03 eV/Å unless a doubt says otherwise, by our optimiser, in which a learned potential only chooses the next point. Each energy is then a single point from a fresh start, with its total moment held at a whole number. Where a closed shell on a slab had orbitals that polarise easily, or a narrow gap, a start with opposed moments was tried too, and a triplet if that won, if the gap was narrow or, in r²SCAN+rVV10, if one atom had filled and empty levels close together. A molecule with a small gap was tried at other total moments. Other methods began from r²SCAN+rVV10's moments, and on a slab kept an open shell's total. The lowest state is given, and that search can miss a lower one. The values in HSE06-D3(BJ), rev-vdW-DF2 and RPBE are such single points on r²SCAN+rVV10's structures, and not those methods' own minima or saddles. RPBE has no dispersion term, so can put a state that dispersion binds, as it does a large adsorbed molecule, far too high. Short launches in RPBE start each run, seed its spins, and print the charges of r²SCAN+rVV10's orbitals, which they then hold still. Their energies and forces, of which VASP can warn, aren't used.", "search": "The radical was set down by rule at the 2 most open sites, and the path was sought in DFT from there. A wider search, with a learned potential, gave no path that DFT followed without other bonds changing. Each saddle has a negative curvature in DFT, and was followed down on both sides. Another path, or another reaction altogether, may exist.", "clusters": "A value “on a cluster” is the slab's in HSE06-D3(BJ), plus the named method's less HSE06-D3(BJ)'s on C6H15O4SiTi, which is cut from each structure around the reacting atoms, with H on its 10 cut bonds. A gas is its own cluster. Those runs are PySCF's, all-electron and scalar-relativistic (X2C), with density fitting and no counterpoise correction. The functionals are in x2c-TZVPPall with added diffuse functions, and the VV10 and rVV10 terms are evaluated on densities that were converged without them. Whatever the cluster leaves out, such as most of a molecule's binding by dispersion, stays the hybrid's. As a test of the cut, the change from r²SCAN+rVV10 to HSE06-D3(BJ) in the barrier differs by 0.02 eV between cluster and slab, or 7% of that value. In six other cases, ωB97M-V's values on a cluster lay a mean 0.07 eV (6%) from its values on the whole slab in our DFT code, mostly binding more, and 0.19 eV (25%) for one adsorption.", "zero_point_terms": "They are harmonic, from the vibrations of 7 atoms at and around the reacting bonds, with all the others held. Each is for r²SCAN+rVV10's own states, and needn't suit a method whose value is between others. DFT's are from central differences of 0.03 Å, which soften the turning of an X–H, so that a free H₂'s or HF's reads up to about 200i cm⁻¹. "}, "known_errors": ["This sort of step hasn't been checked against measurements. Where 17 of our saddles' energies from the gas were set against experiments, mostly for small molecules on silicon and metals, r²SCAN+rVV10 was off by 0.38 eV on average (70% of their mean size), and too low in 16. On the same structures the error was 0.30 eV (55%) in rev-vdW-DF2, 0.28 eV (51%) in RPBE. These checks, and any counts of repeated searches, are from calculations in our DFT code, another code. On our DFT code's structures for 81 cases, VASP's barriers and energies differed from that code's by a mean 0.016 eV in r²SCAN+rVV10 (1.4% of their mean size), by 0.009 eV or less in HSE06-D3(BJ) and RPBE (under 1%), and by 0.031 eV in rev-vdW-DF2 (3%). In the 38 quickest of 64 cases that were repeated whole, r²SCAN+rVV10's values differed by a median 0.013 eV (1%). But three of those searches ended with another path or site, and had values up to fourfold, or 1.5 eV, apart.", "In our DFT code, a finer k-mesh moved barriers and reaction energies by under 0.01 eV on average (under 1%), and by 0.17 eV at most.", "Energies are electronic ones, extrapolated to no smearing, with no zero-point, thermal or entropy terms and no spin–orbit coupling. They hold for this slab and coverage, and the slab's size wasn't varied for this case."], "reacting_bonds": {"site_and_mechanism": "at the ligand's O", "bonds_to_form": ["H148–O144"], "bonds_free_to_break_or_stay": ["Ti112–O144"]}, "outcome": "One saddle was found on the path. The path's largest rise is from the path's end to the products apart.", "values": [{"quantity": "barrier", "definition": "The energy of the saddle less that of the path's start. That minimum lies above the reactants apart in ωB97M-V on a cluster, so there the rise from the gas is larger.", "eV": {"r²SCAN+rVV10": 0.35, "HSE06-D3(BJ)": 0.5, "rev-vdW-DF2": 0.24, "RPBE": 0.36, "ωB97M-V on a cluster": 0.57}, "agreement": "The slab's 3 methods with dispersion span 0.26 eV, or 74% of r²SCAN+rVV10's value.", "zero_point_term_to_add_eV": {"r²SCAN+rVV10": 0.03}}, {"quantity": "saddle's energy from the gas", "definition": "The energy of the saddle less that of the reactants apart. It's negative where the saddle lies below the gas's level.", "eV": {"r²SCAN+rVV10": 0.29, "HSE06-D3(BJ)": 0.5, "rev-vdW-DF2": 0.19, "RPBE": 0.44, "ωB97M-V on a cluster": 0.61}, "agreement": "The slab's 3 methods with dispersion agree on the sign, and span 0.31 eV, or 107% of r²SCAN+rVV10's value. RPBE, without dispersion, has the same sign as r²SCAN+rVV10.", "zero_point_term_to_add_eV": {"r²SCAN+rVV10": 0.06}}, {"quantity": "reverse barrier", "definition": "The energy of the saddle less that of the path's end.", "eV": {"r²SCAN+rVV10": 1.53, "HSE06-D3(BJ)": 2.01, "rev-vdW-DF2": 1.37, "RPBE": 1.54, "ωB97M-V on a cluster": 2.38}, "agreement": "The slab's 3 methods with dispersion span 0.64 eV, or 42% of r²SCAN+rVV10's value.", "zero_point_term_to_add_eV": {"r²SCAN+rVV10": -0.25}}, {"quantity": "largest rise", "definition": "Each method's own largest rise from one state to a later one, between the reactants and the products, among the states that it calculated. In r²SCAN+rVV10 it's from the path's end to the products apart.", "eV": {"r²SCAN+rVV10": 0.64, "HSE06-D3(BJ)": 0.56, "rev-vdW-DF2": 0.59, "RPBE": 0.44, "ωB97M-V on a cluster": 0.61}, "agreement": "The slab's 3 methods with dispersion span 0.08 eV, or 12% of r²SCAN+rVV10's value.", "zero_point_term_to_add_eV": {"r²SCAN+rVV10": -0.09}}, {"quantity": "adsorption energy", "definition": "The energy of the path's start less that of the reactants apart. It's negative where the gas binds, before it reacts. That state is only where the aimed path led.", "eV": {"r²SCAN+rVV10": -0.05, "HSE06-D3(BJ)": 0.0, "rev-vdW-DF2": -0.05, "RPBE": 0.08, "ωB97M-V on a cluster": 0.04}, "agreement": "The slab's 3 methods with dispersion span 0.05 eV. RPBE, without dispersion, has the opposite sign to r²SCAN+rVV10. ωB97M-V on a cluster has the opposite sign to r²SCAN+rVV10.", "zero_point_term_to_add_eV": {"r²SCAN+rVV10": 0.03}}, {"quantity": "reaction energy", "definition": "The energy of the products apart less that of the reactants apart. It's negative where the step releases energy. The surface after was relaxed from this path's end, and may not be in its lowest form.", "eV": {"r²SCAN+rVV10": -0.59, "HSE06-D3(BJ)": -0.96, "rev-vdW-DF2": -0.58, "RPBE": -0.91, "ωB97M-V on a cluster": -1.21}, "agreement": "The slab's 3 methods with dispersion agree on the sign, and span 0.38 eV, or 64% of r²SCAN+rVV10's value. RPBE, without dispersion, has the same sign as r²SCAN+rVV10.", "zero_point_term_to_add_eV": {"r²SCAN+rVV10": 0.22}}, {"quantity": "reaction energy before anything leaves", "definition": "The energy of the path's end less that of the reactants apart.", "eV": {"r²SCAN+rVV10": -1.23, "HSE06-D3(BJ)": -1.51, "rev-vdW-DF2": -1.18, "RPBE": -1.09, "ωB97M-V on a cluster": -1.77}, "agreement": "The slab's 3 methods with dispersion agree on the sign, and span 0.33 eV, or 27% of r²SCAN+rVV10's value. RPBE, without dispersion, has the same sign as r²SCAN+rVV10.", "zero_point_term_to_add_eV": {"r²SCAN+rVV10": 0.31}}, {"quantity": "desorption energy of what leaves", "definition": "The energy of the products apart less that of the path's end. It includes the surface's relaxation afterwards, and no barrier to it was searched for.", "eV": {"r²SCAN+rVV10": 0.64, "HSE06-D3(BJ)": 0.56, "rev-vdW-DF2": 0.59, "RPBE": 0.18, "ωB97M-V on a cluster": 0.56}, "agreement": "The slab's 3 methods with dispersion agree on the sign, and span 0.08 eV, or 12% of r²SCAN+rVV10's value. RPBE, without dispersion, has the same sign as r²SCAN+rVV10.", "zero_point_term_to_add_eV": {"r²SCAN+rVV10": -0.09}}], "rate_constants": {"about": "log₁₀ of rates in s⁻¹ over one saddle at one site, by harmonic transition-state theory. Each takes its method's energies, and r²SCAN+rVV10's quantum vibrations of the atoms that the zero-point terms cover, with those under 50 cm⁻¹ raised to that. The spread is that of the methods with dispersion. It isn't the whole error, since tunnelling, other paths, anharmonic motion and the other atoms' entropy are left out. None is given where a barrier is too low for the theory, or from a molecule that the method binds by under 3kT. They haven't been checked against measurements, and aren't rates of growth or etching.", "tables": [{"of": "From the gas over the saddle. It's for a free site and an ideal gas at 1 Torr, and holds while adsorbed molecules mostly desorb again. None is given where they would mostly fill the site.", "rates": [{"celsius": 100, "log10_per_second": {"r²SCAN+rVV10": 0.6, "HSE06-D3(BJ)": -2.2, "rev-vdW-DF2": 2.0, "RPBE": -1.4, "ωB97M-V on a cluster": -3.7}, "spread_in_decades": 5.7}, {"celsius": 200, "log10_per_second": {"r²SCAN+rVV10": 1.6, "HSE06-D3(BJ)": -0.6, "rev-vdW-DF2": 2.7, "RPBE": 0.0, "ωB97M-V on a cluster": -1.8}, "spread_in_decades": 4.5}, {"celsius": 300, "log10_per_second": {"r²SCAN+rVV10": 2.2, "HSE06-D3(BJ)": 0.4, "rev-vdW-DF2": 3.1, "RPBE": 0.9, "ωB97M-V on a cluster": -0.6}, "spread_in_decades": 3.7}, {"celsius": 400, "log10_per_second": {"r²SCAN+rVV10": 2.6, "HSE06-D3(BJ)": 1.1, "rev-vdW-DF2": 3.4, "RPBE": 1.5, "ωB97M-V on a cluster": 0.3}, "spread_in_decades": 3.1}]}, {"of": "Backwards from the path's end over the saddle. The molecule can desorb instead, so this doesn't rank gases by how readily they react.", "rates": [{"celsius": 100, "log10_per_second": {"r²SCAN+rVV10": -4.8, "HSE06-D3(BJ)": -11.4, "rev-vdW-DF2": -2.6, "RPBE": null, "ωB97M-V on a cluster": -16.3}, "spread_in_decades": 13.7}, {"celsius": 200, "log10_per_second": {"r²SCAN+rVV10": -1.0, "HSE06-D3(BJ)": -6.2, "rev-vdW-DF2": 0.7, "RPBE": null, "ωB97M-V on a cluster": -10.1}, "spread_in_decades": 10.8}, {"celsius": 300, "log10_per_second": {"r²SCAN+rVV10": 1.4, "HSE06-D3(BJ)": -2.9, "rev-vdW-DF2": 2.8, "RPBE": null, "ωB97M-V on a cluster": -6.1}, "spread_in_decades": 8.9}, {"celsius": 400, "log10_per_second": {"r²SCAN+rVV10": 3.2, "HSE06-D3(BJ)": -0.5, "rev-vdW-DF2": 4.4, "RPBE": null, "ωB97M-V on a cluster": -3.2}, "spread_in_decades": 7.6}]}]}, "notes": ["Where two minima follow each other on the path, the saddle between them wasn't located. They can differ in conformation or in bonding.", "A separate search over sites and conformers found no product of this equation alone that lies more than 0.05 eV below this path's.", "HSE06-D3(BJ)'s exact exchange is on VASP's coarser grid (PRECFOCK = Fast). "], "states": {"about": "All of these are r²SCAN+rVV10's, unless a key names another method. An atom's number is its place in the cell, and a bonded neighbour is any atom within about 1.3 times the sum of the covalent radii, which at a saddle can be a mere contact. Energies count from the surface before the step, with any arriving gas far away. An imaginary wavenumber is from DFT's curvature along a direction that the optimiser's model gave, so its size is roughly a lower limit. Stiff vibrations are the harmonic ones above 1300 cm⁻¹, of the atoms around the reacting bonds alone. An atom's moment is that within its Voronoi cell. A slab's gap and edges are those of the whole thin slab at its k-points, surface states and underside included, so they aren't the material's own. Where a molecule has no bound empty level, its LUMO is a state of its box. The dipole is the whole cell's, and is positive where its positive end is on top. Bader's charges are from VASP's smooth valence density, in basins that critic2 found, and in tests lay up to 0.23 e from those of our DFT code (about 6% of Si's, and 10% of H's). Bader's charges are left out where their basins were doubtful, and on a slab with covalent bonds between like atoms, where their signs can mislead. Hirshfeld's are on another scale, and are usually several times smaller. ", "in_order": [{"state": "the surface before the step", "is": "a minimum", "lengths_Å": {"Ti112–O144": 1.82}, "stiff_vibrations_per_cm": [1460, 1476, 1491, 3010, 3082, 3104], "bonded_neighbours_Å": {"Ti112": "O144 1.82, O98 1.84, O139 1.86, C119 2.35, C121 2.36, C117 2.37, C114 2.39, C115 2.39", "O144": "C143 1.41, Ti112 1.82"}, "hirshfeld_charges_e": {"O144": -0.27}, "gap_eV": {"r²SCAN+rVV10": 3.38, "HSE06-D3(BJ)": 4.41}, "band_edges_from_the_vacuum_eV": {"r²SCAN+rVV10": {"highest_filled": -5.42, "lowest_empty": -2.03}, "HSE06-D3(BJ)": {"highest_filled": -5.93, "lowest_empty": -1.52}}, "dipole_e_Å": 0.82}, {"state": "the arriving gas", "is": "an atom of H", "bonded_neighbours_Å": {"H148": "none"}, "bader_charges_e": {"H148": 0.0}, "hirshfeld_charges_e": {"H148": 0.0}, "moments_muB": {"molecule": 1.0, "H148": 1.0}}, {"state": "the path's start", "is": "a minimum", "energy_eV": -0.05, "lengths_Å": {"H148–O144": 3.28, "Ti112–O144": 1.82}, "stiff_vibrations_per_cm": [1459, 1474, 1488, 3003, 3075, 3099], "bonded_neighbours_Å": {"Ti112": "O144 1.82, O98 1.85, O139 1.86, C119 2.35, C121 2.36, C117 2.37, C114 2.39, C115 2.40", "O144": "C143 1.41, Ti112 1.82", "H148": "none"}, "hirshfeld_charges_e": {"O144": -0.27, "H148": 0.05}, "moments_muB": {"cell": 1.0, "H148": 0.92}, "gap_eV": {"r²SCAN+rVV10": 2.66, "HSE06-D3(BJ)": 4.22}, "dipole_e_Å": 0.81}, {"state": "intermediate 1", "is": "a minimum", "energy_eV": -0.04, "lengths_Å": {"H148–O144": 3.42, "Ti112–O144": 1.83}}, {"state": "the saddle", "is": "a saddle", "energy_eV": 0.29, "lengths_Å": {"H148–O144": 1.46, "Ti112–O144": 1.92}, "angles_deg": {"Ti112–O144–H148": 118}, "imaginary_wavenumber_per_cm": 1085, "stiff_vibrations_per_cm": [1453, 1478, 1486, 3027, 3106, 3136], "bonded_neighbours_Å": {"Ti112": "O98 1.85, O139 1.86, O144 1.92, C119 2.34, C121 2.35, C117 2.38, C114 2.39, C115 2.39", "O144": "C143 1.43, Ti112 1.92", "H148": "none"}, "hirshfeld_charges_e": {"O144": -0.23, "H148": -0.01}, "moments_muB": {"cell": 1.0, "H148": 0.61, "Ti112": 0.21}, "gap_eV": {"r²SCAN+rVV10": 1.61, "HSE06-D3(BJ)": 2.26}, "dipole_e_Å": 0.78}, {"state": "the path's end", "is": "a minimum", "energy_eV": -1.23, "lengths_Å": {"H148–O144": 0.99, "Ti112–O144": 2.14}, "stiff_vibrations_per_cm": [1455, 1468, 1486, 1499, 3020, 3100, 3151, 3292], "bonded_neighbours_Å": {"Ti112": "O98 1.88, O139 1.96, O144 2.14, C117 2.33, C119 2.34, C115 2.35, C121 2.37, C114 2.38", "O144": "H148 0.99, C143 1.44, Ti112 2.14", "H148": "O144 0.99"}, "bader_charges_e": {"Ti112": 1.86, "O144": -1.28, "H148": 0.72}, "hirshfeld_charges_e": {"O144": -0.19, "H148": 0.12}, "moments_muB": {"cell": 1.0, "Ti112": 0.86}, "gap_eV": {"r²SCAN+rVV10": 1.56, "HSE06-D3(BJ)": 3.36}, "dipole_e_Å": 0.48}, {"state": "the surface after the step", "is": "a minimum", "bonded_neighbours_Å": {"Ti112": "O98 1.88, O139 1.94, O105 2.28, C114 2.31, C121 2.31, C115 2.34, C119 2.35, C117 2.38"}, "bader_charges_e": {"Ti112": 1.84}, "moments_muB": {"cell": 1.0, "Ti112": 0.87}, "gap_eV": {"r²SCAN+rVV10": 1.38, "HSE06-D3(BJ)": 3.2}, "band_edges_from_the_vacuum_eV": {"r²SCAN+rVV10": {"highest_filled": -3.41, "lowest_empty": -2.03}, "HSE06-D3(BJ)": {"highest_filled": -4.53, "lowest_empty": -1.33}}, "dipole_e_Å": 0.23, "other_bonds_since_the_reactants": "O105–Ti112 formed"}, {"state": "the leaving gas", "is": "a molecule of CH₄O", "lengths_Å": {"H148–O144": 0.96}, "stiff_vibrations_per_cm": [1369, 1465, 1489, 1500, 2983, 3037, 3113, 3805], "bonded_neighbours_Å": {"O144": "H148 0.96, C143 1.42", "H148": "O144 0.96"}, "bader_charges_e": {"O144": -1.17, "H148": 0.61}, "hirshfeld_charges_e": {"O144": -0.24, "H148": 0.16}, "homo_lumo_gap_eV": {"r²SCAN+rVV10": 6.37, "HSE06-D3(BJ)": 7.05}}]}, "structures": {"about": "Positions in Å of the reacting groups and the atoms that hold them, with the vacuum along +z. The slab is periodic in its plane, so two bonded atoms may be printed a cell apart. The minima and saddles are r²SCAN+rVV10's.", "the path's start": "Ti112 1.70 11.27 15.72; C143 4.28 9.69 16.54; O144 3.34 10.50 15.88; H145 4.22 8.66 16.17; H146 4.11 9.70 17.62; H147 5.29 10.08 16.35; H148 4.97 12.08 18.25", "the saddle": "Ti112 1.55 11.34 15.83; C143 4.16 9.83 16.59; O144 3.39 10.99 16.25; H145 3.85 8.98 15.98; H146 4.03 9.59 17.65; H147 5.21 10.04 16.40; H148 4.17 12.05 16.87", "the path's end": "Ti112 1.50 11.47 15.82; C143 4.22 9.99 16.67; O144 3.57 11.22 16.31; H145 3.87 9.16 16.05; H146 3.99 9.79 17.72; H147 5.30 10.11 16.55; H148 4.06 11.57 15.53"}, "run_times": ["search for the lowest product with the learned potential PET-MAD and D3(BJ), 2 runs (148 to 153 atoms): 755 to 1,391 s each on 16 vCPUs (AMD EPYC).", "first guesses at the step's saddles with the learned potential PET-MAD and D3(BJ) (153 atoms): 700 s on 16 vCPUs (AMD EPYC).", "relaxations with a learned potential, and not DFT (147 atoms): 73 s on one shared H100.", "checks of the proposed structures with the learned potential PET-MAD and D3(BJ) (153 atoms): 119 s on 8 vCPUs (AMD EPYC).", "search for the step's paths with the learned potential PET-MAD and D3(BJ) (148 atoms): 15,414 s on 16 vCPUs (AMD EPYC).", "single points of a molecule or a capped cluster in HSE06-D3(BJ), ωB97M-V, r²SCAN+rVV10, in a triple-zeta basis, in PySCF, 5 runs (21 to 27 atoms): 262 to 823 s each on 16 vCPUs (Intel Xeon).", "single points of a molecule or a capped cluster in HSE06-D3(BJ), ωB97M-V, r²SCAN+rVV10, in a triple-zeta basis, in PySCF, 2 runs (1 to 6 atoms): 4 to 25 s each on 8 vCPUs (AMD EPYC, Intel Xeon)."]}